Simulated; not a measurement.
{"formula": "B4C", "space_group": "Cm", "property": "a dopant's or impurity's charge states, levels and formation energy", "of": {"defect": "interstitial Cl"}, "series": ["Guests between the atoms in B4C (Cm)", "Cl between the atoms in different crystals"], "results": {"r²SCAN": {"method": {"name": "r²SCAN supercell at one k-point, searched from several starting structures in PBEsol, corrected for its size, and set against HSE06's band edges, with the energies of the states that are stable or nearly so from a larger supercell of 315 atoms", "program": "VASP 6.6.1 for the supercells and the alignment of the band edges, and our DFT code for the host's permittivities, gap in HSE06 and competing phases, with our own scripts for the search, the relaxations and the size correction", "known_error": "As it's run here, against 10 measured levels of interstitials (all in Si or Ge), this method was 0.08 eV off on average, or 7% of the gap (18% at worst), where guessing mid-gap is 27% off. Any that it didn't find in the gap (2) count as at its edge. That passed our mark. The tests of the method as it's run here weren't blind: the calculation, and our rules for which values count, were refined after results on those cases had been seen, though nothing was fitted to them. Formation energies were checked only for 8 interstitial 3d metals in Si, and were 0.43 eV (16%) from measured ones on average, and mostly too low.", "formation_energies": "They are VASP's, all lowered by 0.02 eV, which is our DFT code's difference from it on single points at a charge of +1, each with its own elements. That is because VASP's PAW files here are lighter. At a charge of −3 the shifted energy still lies about 0.21 eV above our DFT code's."}, "values": {"host_band_gap_in_HSE06_eV": 3.8, "stable_charges": null, "transition_levels": [{"charges": "+1/-1", "above_valence_band_eV": null, "below_conduction_band_eV": null}, {"charges": "-1/-2", "above_valence_band_eV": null, "below_conduction_band_eV": null}, {"charges": "-2/-3", "above_valence_band_eV": 3.13, "below_conduction_band_eV": 0.67}], "formation_energy_with_fermi_level_at_valence_band_top_eV": {"+1": 6.8, "-1": null, "-2": 15.67, "-3": 18.8}, "formation_energy_with_fermi_level_in_mid_gap_eV": 8.7, "growth_for_these_energies": {"favours_the_defect": "most", "chemical_potentials_from_elements_at_0_K_eV": {"Cl": -1.44}, "in_equilibrium_with": ["elemental C", "solid BCl₃ from the Materials Project"]}, "unpaired_electrons": {"+1": 0, "-1": 0, "-2": 1, "-3": 0}}, "bader_charges": {"method": "Bader's partition of r²SCAN's density in our DFT code, on VASP's structures and spins, in units of e. They are usually much smaller than formal charges.", "by_the_cell's_charge": {"+1": {"guest": -0.96, "nearest_neighbours": [{"element": "B", "count": 2, "mean_charge": -0.27, "in_the_perfect_crystal": 0.2}]}, "−2": {"guest": -0.87, "nearest_neighbours": [{"element": "B", "count": 2, "mean_charge": 0.84, "in_the_perfect_crystal": 1.09}]}, "−3": {"guest": -0.92, "nearest_neighbours": [{"element": "B", "count": 2, "mean_charge": 0.87, "in_the_perfect_crystal": 1.09}]}}}, "second_code": {"method": "Our DFT code repeated the stable states in r²SCAN as single points on VASP's structures and spins, with its own PAW files and its own energies of the elements. It then searched each for a lower electronic state, with the spin free and the atoms held. The structures, the band edges, any change in a larger supercell and any hydrogen-like estimate are taken from the first calculation, so those aren't checked.", "levels_above_valence_band": {"(−2/−3)": {"VASP_eV": 3.13, "dft_eV": 3.06, "difference_as_percent_of_the_gap": -1.8}}, "formation_energy_from_the_elements_in_mid_gap": {"VASP_eV": 7.28, "dft_eV": 7.26, "difference_as_percent": -0.3}, "search_by_charge": {"+1": "It found no state more than 0.05 eV lower.", "−2": "It found no state more than 0.05 eV lower.", "−3": "It found no state more than 0.05 eV lower."}}, "g0w0": {"method": "Our DFT code ran G₀W₀ from r²SCAN, without spin–orbit coupling, on the host's own cell, with a k-mesh of 4×4×4, and on the defect's closed shells, with the supercell's 120 sites and one k-point. A closed shell's quasiparticle gives the level with the atoms held, and our own code corrects that for the cell's size, taking its charge as a point. VASP's energy of the relaxation that follows is added where an electron leaves, and subtracted where one arrives. A level that takes several electrons at once is the mean of its steps. These levels weren't converged in the cell's size or checked against measurements, and a d or f level can depend strongly on the functional from which G₀W₀ starts.", "host's_gap_eV": 4.06, "levels": {"(−2/−3)": {"r²SCAN's_level_as_percent_of_HSE06's_gap": 82, "G₀W₀'s_level_above_its_valence_band_eV": 3.14, "as_percent_of_its_gap": 77, "steps": [{"from_charge": -3, "to_charge": -2, "G₀W₀'s_level_with_the_atoms_held_eV": 2.89, "r²SCAN's_relaxation_energy_eV": 0.37, "change_in_a_larger_supercell_eV": -0.12}]}}}}, "HSE06": {"method": {"name": "HSE06 supercell at one k-point, with the atoms relaxed from where r²SCAN left them after a search in PBEsol, and corrected for its size, with r²SCAN's changes of energy in a larger supercell of 315 atoms", "program": "Our DFT code, after the semilocal runs in VASP 6.6.1, with our own scripts for the search, the relaxations and the size correction", "known_error": "As it's run here, against 9 measured levels of interstitials (all in Si or Ge), this method was 0.13 eV off on average, or 12% of the gap (28% at worst), where guessing mid-gap is 26% off. Any that it didn't find in the gap (2) count as at its edge. That missed our pass mark, since it lacked over a fifth of the levels. It gave no value for 1 more. The tests of the method as it's run here weren't blind: the calculation, and our rules for which values count, were refined after results on those cases had been seen, though nothing was fitted to them."}, "values": {"host_band_gap_eV": 3.81, "stable_charges": null, "transition_levels": [{"charges": "+1/-2", "above_valence_band_eV": null, "below_conduction_band_eV": null}, {"charges": "-2/-3", "above_valence_band_eV": 2.93, "below_conduction_band_eV": 0.88}]}}, "DD-RSH-CAM": {"method": {"name": "DD-RSH-CAM supercell at one k-point, with the atoms relaxed from where r²SCAN left them after a search in PBEsol, and corrected for its size, with r²SCAN's changes of energy in a larger supercell of 315 atoms", "program": "Our DFT code, after the semilocal runs in VASP 6.6.1, with our own scripts for the search, the relaxations and the size correction", "known_error": "As it's run here, against 9 measured levels of interstitials (all in Si or Ge), this method was 0.23 eV off on average, or 20% of the gap (54% at worst), and mostly too high, where guessing mid-gap is 26% off. Any that it didn't find in the gap (2) count as at its edge. That missed our pass mark, since it lacked over a fifth of the levels. It gave no value for 1 more. The tests of the method as it's run here weren't blind: the calculation, and our rules for which values count, were refined after results on those cases had been seen, though nothing was fitted to them."}, "values": {"host_band_gap_eV": 4.02, "stable_charges": null, "transition_levels": [{"charges": "+1/-2", "above_valence_band_eV": null, "below_conduction_band_eV": null}, {"charges": "-2/-3", "above_valence_band_eV": 3.03, "below_conduction_band_eV": 0.98}]}}}, "agreement": "This defect has no settled list of stable charges in r²SCAN, HSE06 or DD-RSH-CAM, so the functionals aren't compared on those, or on whether it has donor or acceptor levels. The one level that can be compared is (−2/−3): r²SCAN, HSE06 and DD-RSH-CAM put it 82%, 77% and 75% of the way up their gaps, and differ by 7% of the gap. Levels that aren't settled in r²SCAN, HSE06 and DD-RSH-CAM are left out of this comparison, and may differ more. These results aren't independent: the hybrids start from r²SCAN's structures and spins, or from each other's, and try no other charge, and r²SCAN takes HSE06's band edges.", "formation_energy_from_the_elements_in_mid_gap": {"about": "The guest comes from its element at 0 K, and any atom that it replaces returns to its own, so no compound limits their chemical potentials. The Fermi level is in the middle of HSE06's gap, and each method has its own lowest charge there. The elements have r²SCAN's structures and magnetic orders in each method, but for weak moments and moves worth under 0.05 eV, and any change that r²SCAN found in a larger supercell is added in each. Unless it's noted otherwise, the r²SCAN and rev-vdW-DF2 values are VASP's, shifted by our DFT code's difference from it on single points in r²SCAN. The HSE06 value comes from the same code and supercells as its levels, with no dispersion forces. The rev-vdW-DF2 value comes from single points in VASP on r²SCAN's structures and spins, at each charge within 0.5 eV of the lowest in r²SCAN. HSE06's and rev-vdW-DF2's formation energies haven't been checked against measurements.", "r²SCAN": {"program": "VASP, shifted towards our DFT code", "charge": 1, "energy_eV": 7.26}, "HSE06": {"program": "our DFT code", "charge": 1, "energy_eV": 7.2, "by_charge_with_fermi_level_at_valence_band_top_eV": {"+1": 5.3}}, "rev-vdW-DF2": {"program": "VASP, shifted towards our DFT code", "charge": 1, "energy_eV": 6.9}, "agreement": {"on_the_sign": "they agree", "spread_eV": 0.36, "spread_as_percent_of_the_mean_size": 5}}, "explaining_quantities": {"about": "These are for the first supercell, and the charges that came out stable, except those whose energy is only an estimate. Each functional relaxes from the last one's structure, and stops once it's predicted to gain under 8 meV more (16 in r²SCAN, after its first step), so distances may be a few hundredths of an Å off its own minimum, or still the last one's. One k-point can split bonds that should be equal, by as much as 6% for a soft centre in a narrow gap, and so a splitting of that size doesn't show a real distortion. A guest's move off its site may be false too. Orbitals are Kohn–Sham ones at the supercell's one k-point, which misses the band edges, and count from that functional's own valence-band top with no correction for the cell's charge, so they aren't transition levels. The nearest atoms needn't all be bonded.", "host_band_edges_on_r²SCAN's_structure_with_the_mean_potentials_aligned": {"r²SCAN": {"valence_band_top_eV": 0.0, "conduction_band_bottom_eV": 3.24}, "HSE06": {"valence_band_top_eV": -0.43, "conduction_band_bottom_eV": 3.37}}, "host_static_permittivity_in_r²SCAN_principal_values": [7.3, 8.0, 8.2], "r²SCAN": {"moments_and_shares": "within VASP's atomic spheres", "by_charge": {"+1": {"is_settled": false, "nearest_atoms_Å": {"B": [1.62, 1.65, 2.26, 2.3]}, "largest_move_of_a_host_atom_Å": 0.6, "the_cell's_moment_μB": 0, "highest_filled_orbital": {"eV": -0.32, "percent_on_the_guest": 2}, "lowest_empty_orbital": {"eV": 3.27, "percent_on_the_guest": 1}}, "-2": {"is_settled": false, "nearest_atoms_Å": {"B": [1.7, 1.9, 2.21, 2.25]}, "largest_move_of_a_host_atom_Å": 1.77, "the_cell's_moment_μB": 1, "moment_on_the_guest_μB": 0.06, "highest_filled_orbital": {"eV": 1.15, "percent_on_the_guest": 10}, "lowest_empty_orbital": {"eV": 1.99, "percent_on_the_guest": 9}}, "-3": {"is_settled": false, "nearest_atoms_Å": {"B": [1.66, 1.88, 2.25, 2.32]}, "largest_move_of_a_host_atom_Å": 1.76, "the_cell's_moment_μB": 0, "highest_filled_orbital": {"eV": 1.45, "percent_on_the_guest": 8}, "lowest_empty_orbital": {"eV": 2.97, "percent_on_the_guest": 1}}}}, "HSE06": {"moments_and_shares": "Hirshfeld's and Voronoi's, in our DFT code", "by_charge": {"+1": {"is_settled": false, "nearest_atoms_Å": {"B": [1.64, 1.66, 2.27, 2.29]}, "largest_move_of_a_host_atom_Å": 0.6, "the_cell's_moment_μB": 0, "highest_filled_orbital": {"eV": -0.38, "percent_on_the_guest": 2}, "lowest_empty_orbital": {"eV": 3.87, "percent_on_the_guest": 3}}, "-2": {"is_settled": false, "nearest_atoms_Å": {"B": [1.71, 1.88, 2.2, 2.24]}, "largest_move_of_a_host_atom_Å": 1.77, "the_cell's_moment_μB": 1, "moment_on_the_guest_μB": 0.15, "highest_filled_orbital": {"eV": 1.24, "percent_on_the_guest": 11}, "lowest_empty_orbital": {"eV": 2.49, "percent_on_the_guest": 11}}, "-3": {"is_settled": false, "nearest_atoms_Å": {"B": [1.67, 1.87, 2.25, 2.31]}, "largest_move_of_a_host_atom_Å": 1.76, "the_cell's_moment_μB": 0, "highest_filled_orbital": {"eV": 1.45, "percent_on_the_guest": 9}, "lowest_empty_orbital": {"eV": 3.55, "percent_on_the_guest": 2}}}}, "DD-RSH-CAM": {"moments_and_shares": "Hirshfeld's and Voronoi's, in our DFT code", "by_charge": {"+1": {"is_settled": false, "nearest_atoms_Å": {"B": [1.64, 1.66, 2.26, 2.29]}, "largest_move_of_a_host_atom_Å": 0.59, "the_cell's_moment_μB": 0, "highest_filled_orbital": {"eV": -0.39, "percent_on_the_guest": 2}, "lowest_empty_orbital": {"eV": 4.07, "percent_on_the_guest": 3}}, "-2": {"is_settled": false, "nearest_atoms_Å": {"B": [1.71, 1.88, 2.2, 2.24]}, "largest_move_of_a_host_atom_Å": 1.77, "the_cell's_moment_μB": 1, "moment_on_the_guest_μB": 0.15, "highest_filled_orbital": {"eV": 1.24, "percent_on_the_guest": 11}, "lowest_empty_orbital": {"eV": 2.71, "percent_on_the_guest": 10}}, "-3": {"is_settled": false, "nearest_atoms_Å": {"B": [1.67, 1.86, 2.25, 2.31]}, "largest_move_of_a_host_atom_Å": 1.76, "the_cell's_moment_μB": 0, "highest_filled_orbital": {"eV": 1.44, "percent_on_the_guest": 9}, "lowest_empty_orbital": {"eV": 3.75, "percent_on_the_guest": 2}}}}}, "structure": {"host": {"relaxed_in": "r²SCAN", "relaxed_by": "our DFT code", "cell": {"a": 8.752, "b": 5.594, "c": 5.045, "beta": 118.81}, "sites": [["B", "2a", 0, 0, 0], ["B", "2a", 0.1853, 0, 0.6569], ["B", "2a", 0.3835, 0, 0.6313], ["B", "2a", 0.694, 0, 0.8085], ["B", "4b", 0.0249, 0.1624, 0.324], ["B", "4b", 0.1327, 0.2567, 0.1186], ["B", "4b", 0.251, 0.2543, 0.5142], ["B", "4b", 0.3567, 0.1609, 0.3041], ["C", "2a", 0.1965, 0, 0.9944], ["C", "2a", 0.5729, 0, 0.9234], ["C", "2a", 0.8176, 0, 0.701]], "starting_structure": "a calculated one from the Alexandria database"}, "defect_in_r²SCAN": {"supercell_vectors_Å": [[-4.862, 0.0, 8.841], [-8.752, -5.594, 0.0], [8.752, -5.594, 0.0]], "the_16_nearest_atoms_from_the_guest_by_charge_Å": {"+1, not settled": [["B", -1.62, 0.14, 0.0], ["B", 0.76, -1.46, 0.12], ["B", 0.57, 0.7, 2.07], ["B", -1.35, 1.86, 0.06], ["B", 2.04, -0.77, -0.87], ["B", 2.1, -0.75, 0.96], ["C", 1.8, 0.67, -1.67], ["C", -1.98, 0.85, -1.39], ["B", -1.89, 0.85, 1.54], ["B", 0.25, 2.65, 0.12], ["C", 1.99, 0.64, 1.76], ["B", 1.04, -2.17, -1.38], ["B", 1.76, 2.05, -0.81], ["C", -0.76, 0.76, 2.67], ["B", 1.06, -2.17, 1.61], ["B", 1.82, 2.06, 0.95]], "-2, not settled": [["B", 0.95, 1.39, -0.18], ["B", 0.77, -0.63, 1.62], ["B", -1.61, -0.81, 1.28], ["B", -1.04, -1.99, -0.17], ["B", -1.42, -0.16, -1.95], ["B", 2.34, 0.73, 0.62], ["C", -0.49, -0.77, 2.42], ["B", 2.21, 0.73, -1.17], ["B", -2.45, 0.71, 0.67], ["C", -1.42, -1.62, -1.67], ["C", 2.24, -0.64, 1.44], ["B", 0.53, -2.7, -0.14], ["B", -2.45, 0.83, -1.09], ["B", 1.33, 2.17, 1.28], ["C", 1.99, -0.66, -2.0], ["B", 1.21, 2.12, -1.71]], "-3, not settled": [["B", 1.01, 1.3, -0.19], ["B", 0.75, -0.69, 1.58], ["B", -1.62, -0.97, 1.23], ["B", -1.07, -2.06, -0.09], ["B", -1.41, -0.26, -1.94], ["B", 2.37, 0.63, 0.62], ["B", -2.44, 0.56, 0.67], ["C", -0.49, -0.88, 2.41], ["B", 2.24, 0.64, -1.17], ["C", -1.41, -1.7, -1.61], ["C", 2.23, -0.74, 1.44], ["B", -2.46, 0.72, -1.09], ["B", 1.36, 2.08, 1.28], ["B", 0.51, -2.8, -0.12], ["B", -1.16, 1.4, -2.28], ["C", 1.99, -0.76, -1.99]]}}}, "notes": {"on all the methods": ["Charges from +1 to −5 were calculated, in a supercell of 120 atoms whose images lie 10.1 Å apart. There, at one mean-value k-point, away from Γ, VASP relaxed 170 defect structures with PBEsol, and then, with r²SCAN, the best at each charge that the defect held. A relaxation stops, often at its first step in the second functional, once it is predicted to gain under 4 meV more in the first or 8 meV in the second (16 after its first step), and that gain is counted. One that runs out of steps may have up to 50 meV left. The size correction (after Kumagai and Oba) uses a static permittivity of 7.3 to 8.2 by axis. Of the structures in PBEsol, 96 began from random places, at charges of +1, −1, −2 and −3, and three of these came to no usable end. An earlier best structure at each such charge was also relaxed further in PBEsol, towards a tolerance of 0.2 meV. Where PBEsol left other forms near the best there, the lowest few were relaxed in r²SCAN too. Last, seven in PBEsol began from the best structure of a nearby charge. That stage, with its finds carried to nearby charges, lowered the first supercell's own state by 0.37 eV at −2 and 0.91 eV at −3. Since the first supercell's size can decide between close structures, one more of them, at a charge of +1, was relaxed in r²SCAN in a larger one too. No clearly lower state came of that. Its best at −4 and −5 was so far from stable in PBEsol that it was taken no further.", "Only its likeliest places and some random ones were calculated, so a lower one may have been missed.", "A guest that takes a host atom's site, and leaves that atom between the others, can count as this defect too, but the search often misses such forms. The values aren't compared with those of the two as separate defects, which may cost less.", "Only the nearest neighbours are listed, so longer bonds may be left out.", "Every value leaves out spin–orbit coupling, which in r²SCAN hardly changes the host's gap.", "The host was relaxed with its symmetry kept. On a coarser k-mesh that both codes took, VASP's gap with the supercell's PAW files differs from our DFT code's in HSE06 by −0.003 eV (−0.1%), and in DD-RSH-CAM by −0.001 eV (+0.0%).", "DD-RSH-CAM's share of exact exchange comes from the electronic permittivity in r²SCAN, and wasn't made self-consistent. Fitted to the screening in the random-phase approximation on r²SCAN's bands, its inverse range is 1.51 Å⁻¹.", "The search can still miss a lower structure. In 91 settled defects of a random sample, twelve further random starting structures at each charge that they held lowered the least energy at some Fermi level by over 0.1 eV in 11, in r²SCAN's first supercell. The median of those falls was 0.4 eV (17% of the gap), and the largest 1.9 eV. Counting unstable charges too, 27 of 424 states fell by over 0.1 eV. This record's search had one more round than was tested there, and how often that still misses a structure wasn't measured.", "At a charge of −2, the search's last stage replaced its earlier state, for a gain of under 0.5 eV. That earlier state could still be the lower in a larger supercell or a hybrid.", "To scale any error here, 0.1 eV is 2.6% of this crystal's gap in HSE06. The tests and other runs of ours that the methods' notes cite mostly used earlier builds of the programs."], "on r²SCAN": ["Aligned by the mean electrostatic potential, HSE06's valence-band top lies 0.43 eV below r²SCAN's, and its conduction-band bottom 0.13 eV above r²SCAN's, whose gap is 3.24 eV with the supercell's settings. Unless it is said below, a deep level stays put while those edges move, so its depth changes by that edge's shift.", "With r²SCAN, VASP also relaxed the states that are stable or nearly so in a larger supercell, of 315 atoms whose images lie 13.3 Å apart, and corrected them likewise. That changed their energies by −0.29 eV at +1, −0.02 eV at 0, −0.02 eV at −1, −0.22 eV at −2 and −0.34 eV at −3. The results include those changes, while the structures are the first cell's. Any other charge takes the change of the nearest one that was repeated. Counting from the valence-band top, the first cell alone gave (+1/−1) at 2.89 eV; (−1/−2) at 3.01 eV; (−2/−3) at 3.25 eV. Not all of that is settled. A still larger cell might move (−2/−3) and the formation energy by up to as much again, either way.", "At a charge of −2, with one unpaired electron and 53% of the atoms' spin on three B, it has 2 B at 1.70 to 1.90 Å, and one B atom has moved 1.8 Å away from it. At a charge of +1, it has 2 B at 1.64 Å. At a charge of −3, it has 2 B at 1.66 to 1.88 Å, and one B atom has moved 1.8 Å away from it.", "At a charge of −1 it or the atoms near it can rearrange, but the best such structure that was found misses being stable by 0.15 eV where it comes nearest: it has 3 B at 1.77 Å, and 3 B atoms have moved 0.6 to 0.7 Å away from it.", "From its element at 0 K, whatever else that would form, it costs 1.44 eV less.", "The closed shell at a charge of −1 came out unstable beside a stable open one, from whose structure it may not have been started. So a lower form or spin of it may have been missed, and its energy and levels aren't settled.", "These numbers aren't settled, and are only for information. The charges that came out stable are +1, −2 and −3. With the Fermi level at the valence-band top, the formation energy came out at 12.86 eV at a charge of −1. Counted from the valence-band top, the runs put the level (+1/−2) at 2.95 eV.", "Cl₂ is taken as no richer than at 1000 K and 1 bar, and all else is at 0 K.", "HSE06 often makes so wide a gap too narrow, by a few tenths of an eV or, in the widest, by over 2 eV, so levels may lie further from one edge or both than is given, and one just inside the true gap may be missed. The edges' error also passes into the formation energies of charged states, and of those with a shallow or localised carrier.", "The chemical potentials rest on energies at 0 K in r²SCAN, by our DFT code, of the elements, the host and any competing phases, each relaxed within its symmetry and searched for lower magnetic states in small cells. Those phases were picked from lists of known and predicted crystals by earlier calculations and learned potentials' estimates, so one may have been missed. Unmeasured cells that seem to be only the host with a little of the guest weren't counted.", "The potentials depend on a compound that is made of molecules, and is counted as a solid at 0 K. If it's a gas in a real growth, the defect's cost could differ by an eV or more."], "on HSE06": ["Our DFT code then relaxed the perfect cell and five of the defect's structures in HSE06, on the same lattice. The perfect cell's atoms hardly moved. The valence-band top and the gap of 3.81 eV are HSE06's by our DFT code for the crystal's own cell, whose atoms were relaxed likewise, but on a k-mesh and with its symmetry kept. That widened the gap by 0.01 eV.", "The study in r²SCAN has these doubts. The closed shell at a charge of −1 came out unstable beside a stable open one, from whose structure it may not have been started. So a lower form or spin of it may have been missed, and its energy and levels aren't settled. The hybrid started only from its structures, so a level beside a charge of −1 isn't settled here either.", "At each structure's end our DFT code searched for a lower electronic state, with the net spin free. The atoms were held in that search, so it can miss a state that is lower only once they have moved. For the states that count it found none more than 0.03 eV lower.", "With r²SCAN, VASP also relaxed the states that are stable or nearly so in a larger supercell, of 315 atoms whose images lie 13.3 Å apart, and corrected them likewise. That changed their energies by −0.29 eV at +1, −0.02 eV at 0, −0.02 eV at −1, −0.22 eV at −2 and −0.34 eV at −3. HSE06 wasn't run in that cell, and its energies at those charges are given the same changes. A still larger cell might move a level by up to as much again, either way. Any other charge takes the change of the nearest one that was repeated.", "As the Fermi level rises through the gap, the defect's charge seems to go from +1 to −2, then −3. (+1/−2) isn't settled, and came out 2.93 eV above the valence-band top and 0.88 eV below the conduction-band bottom. It takes more than one electron at once (negative U), and there the charge 0 lies 0.70 eV higher by a hydrogen-like estimate and −1 lies 0.09 eV higher. (−2/−3) lies 2.93 eV above the valence-band top and 0.88 eV below the conduction-band bottom.", "Counting from the valence-band top, the study from r²SCAN's energies, in HSE06's gap of 3.80 eV on r²SCAN's structure, has (+1/−2) at 2.95 eV; (−2/−3) at 3.13 eV. Not all of that study's levels are settled.", "At a charge of −2, with one unpaired electron and 47% of the atoms' spin on two B and one Cl, it has 2 B at 1.71 to 1.88 Å, and one B atom has moved 1.8 Å away from it. At a charge of +1, it has 2 B at 1.65 Å. At a charge of −3, it has 2 B at 1.67 to 1.87 Å, and one B atom has moved 1.8 Å away from it.", "At a charge of −1 it can rearrange, but the best such structure that was found misses being stable by 0.09 eV where it comes nearest: it has 3 B at 1.77 Å, and 4 B atoms have moved 0.6 to 0.7 Å off their sites.", "The defect's own relaxation in HSE06 gained 0.02 eV at +1, 0.01 eV at 0, 0.01 eV at −1, 0.02 eV at −2 and 0.02 eV at −3.", "HSE06 often makes so wide a gap too narrow, by a few tenths of an eV or, in the widest, by over 2 eV, so levels may lie further from one edge or both than is given, and one just inside the true gap may be missed."], "on DD-RSH-CAM": ["Our DFT code then relaxed the perfect cell and five of the defect's structures in DD-RSH-CAM, on the same lattice. The perfect cell's atoms hardly moved. The valence-band top and the gap of 4.02 eV are DD-RSH-CAM's by our DFT code for the crystal's own cell, whose atoms were relaxed likewise, but on a k-mesh and with its symmetry kept. That narrowed the gap by 0.01 eV. DD-RSH-CAM's share of exact exchange falls from 100% at short range to 15% at long range, which is the inverse of the crystal's electronic permittivity, and is half way between at 0.3 Å.", "The study in r²SCAN has these doubts. The closed shell at a charge of −1 came out unstable beside a stable open one, from whose structure it may not have been started. So a lower form or spin of it may have been missed, and its energy and levels aren't settled. The hybrid started only from its structures, so a level beside a charge of −1 isn't settled here either.", "At each structure's end our DFT code searched for a lower electronic state, with the net spin free. The atoms were held in that search, so it can miss a state that is lower only once they have moved. For the states that count it found none more than 0.03 eV lower.", "With r²SCAN, VASP also relaxed the states that are stable or nearly so in a larger supercell, of 315 atoms whose images lie 13.3 Å apart, and corrected them likewise. That changed their energies by −0.29 eV at +1, −0.02 eV at 0, −0.02 eV at −1, −0.22 eV at −2 and −0.34 eV at −3. DD-RSH-CAM wasn't run in that cell, and its energies at those charges are given the same changes. A still larger cell might move a level by up to as much again, either way. Any other charge takes the change of the nearest one that was repeated.", "As the Fermi level rises through the gap, the defect's charge seems to go from +1 to −2, then −3. (+1/−2) isn't settled, and came out 3.03 eV above the valence-band top and 0.99 eV below the conduction-band bottom. It takes more than one electron at once (negative U), and there the charge 0 lies 0.81 eV higher by a hydrogen-like estimate and −1 lies 0.08 eV higher. (−2/−3) lies 3.03 eV above the valence-band top and 0.98 eV below the conduction-band bottom.", "Counting from the valence-band top, the study from r²SCAN's energies, in HSE06's gap of 3.8 eV, has (+1/−2) at 2.95 eV; (−2/−3) at 3.13 eV. That puts (+1/−2) 0.84 eV and (−2/−3) 0.67 eV below HSE06's conduction-band bottom. Not all of that study's levels are settled.", "At a charge of −2, with one unpaired electron and 46% of the atoms' spin on two B and one Cl, it has 2 B at 1.71 to 1.88 Å, and one B atom has moved 1.8 Å away from it. At a charge of +1, it has 2 B at 1.65 Å. At a charge of −3, it has 2 B at 1.67 to 1.86 Å, and one B atom has moved 1.8 Å away from it.", "At a charge of −1 it can rearrange, but the best such structure that was found misses being stable by 0.08 eV where it comes nearest: it has 3 B at 1.77 Å, and 4 B atoms have moved 0.5 to 0.7 Å off their sites.", "The defect's own relaxation in DD-RSH-CAM gained 0.02 eV at +1, 0.01 eV at 0, 0.02 eV at −1, 0.02 eV at −2 and 0.02 eV at −3."]}, "run_times": ["HSE06 single point, with a search for lower states, in our DFT code (120 atoms): 161 s on 8 vCPUs (AMD EPYC).", "HSE06 relaxation, with a search for lower states, in our DFT code, 6 runs (120 to 121 atoms): 82 to 1,429 s each on 8 vCPUs (AMD EPYC).", "HSE06 band edges of the host in our DFT code (15 atoms): 17 s on 16 vCPUs (AMD EPYC).", "HSE06 relaxation of the host's own cell in our DFT code (15 atoms): 28 s on 8 vCPUs (AMD EPYC).", "HSE06 band edges of the host in our DFT code (15 atoms): 174 s on 8 vCPUs (Intel Xeon).", "DD-RSH-CAM single point, with a search for lower states, in our DFT code (120 atoms): 174 s on 8 vCPUs (AMD EPYC).", "DD-RSH-CAM relaxation, with a search for lower states, in our DFT code, 6 runs (120 to 121 atoms): 95 to 1,503 s each on 8 vCPUs (AMD EPYC, Intel Xeon).", "DD-RSH-CAM band edges of the host in our DFT code (15 atoms): 22 s on 16 vCPUs (AMD EPYC).", "DD-RSH-CAM relaxation of the host's own cell in our DFT code (15 atoms): 44 s on 8 vCPUs (AMD EPYC).", "DD-RSH-CAM band edges of the host in our DFT code (15 atoms): 63 s on 8 vCPUs (AMD EPYC).", "HSE06 single point of a reference in our DFT code (2 atoms): 5 s on 8 vCPUs (AMD EPYC).", "r²SCAN single point, with a search for lower states, in our DFT code, 4 runs (120 to 121 atoms): 45 to 107 s each on 8 vCPUs (AMD EPYC).", "r²SCAN single point of a reference in our DFT code (2 atoms): 3 s on 8 vCPUs (AMD EPYC).", "G₀W₀ of the host in our DFT code (15 atoms): 17 s on 16 vCPUs (AMD EPYC).", "G₀W₀ of a doped supercell in our DFT code, 3 runs (121 atoms): 94 to 97 s each on 16 vCPUs (Intel Xeon)."]}